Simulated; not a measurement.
{"formula": "CuSnO(AsO4)", "space_group": "C2/c", "property": "phonon spectrum", "method": {"name": "harmonic phonons by finite displacements in r²SCAN", "program": "Our DFT code for the forces and phonopy 4.13 for the interpolation, with our own scripts for the force constants and sums", "known_error": "In our tests of r²SCAN, 11 of 136 crystals with a measured structure had an imaginary mode, and in 7 crystals whose lowest mode was at 20i to 73i cm⁻¹, VASP's lay within 9 cm⁻¹ of it."}, "notes": ["The force constants are from frozen waves at 6 distinct wavevectors, on a superlattice that is at least 11 Å across.", "The electrons are smeared by 0.15 eV, which weakens any anomaly that comes from the Fermi surface.", "The zone's boundary is listed only where a wave doubles the cell.", "In a metal an imaginary mode can depend on the functional: in our test on a compound without moments, one of about 70i cm⁻¹ in r²SCAN was a real 75 in PBEsol.", "The k-points can move a metal's low modes far: in our tests a denser mesh raised one by half in one metal, and made a large imaginary one real in another.", "The dispersion's lines are in the reciprocal axes of the conventional cell, and run from Γ up to the wave that doubles the primitive cell. A point with * is interpolated, which is least sure for the lowest branches, and can make a real mode imaginary. A mode with * that lies below the lowest calculated one may be the interpolation's own error.", "A negative frequency is an imaginary one.", "Wavevectors q are in the reciprocal axes of the conventional cell. After ≡ comes the shortest equivalent one.", "The values leave out spin–orbit coupling.", "The remaining notes are on the crystal's structure and ground state.", "r²SCAN binds monovalent Cu in oxides too weakly against divalent Cu and the metal, by about 0.1 eV for each Cu atom in our test against measurement. So it makes Cu₂O unstable against CuO and Cu, though the real one is stable.", "r²SCAN puts Cu's and Ag's filled d levels too high, so such a compound's gap is typically 0.8 to 1.5 eV too narrow, and can close."], "caution": "Some of these results are doubtful; see the notes after them.", "structure": {"cell": {"a": 7.63, "b": 8.387, "c": 7.572, "beta": 119.25}, "sites": [["Cu", "4e", 0, 0.3036, 0.25], ["Sn", "4a", 0, 0, 0], ["As", "4e", 0, 0.6468, 0.25], ["O", "4e", 0, 0.0764, 0.25], ["O", "8f", 0.0074, 0.2438, 0.5658], ["O", "8f", 0.1866, 0.4927, 0.85]], "relaxed_in": "r²SCAN", "starting_structure": "a calculated one from the Alexandria database"}, "values": {"has_imaginary_modes": true, "most_imaginary_frequency_cm-1": -86, "most_imaginary_at": "Γ", "highest_frequency_cm-1": 878, "optical_frequencies_at_gamma_cm-1": [-86, -84, 80, 80, 86, 101, 103, 116, 131, 162, 171, 173, 174, 176, 203, 222, 230, 239, 250, 254, 259, 263, 287, 299, 304, 343, 350, 363, 370, 424, 425, 474, 487, 514, 516, 634, 711, 753, 766, 773, 787, 811, 848, 854, 855], "frequencies_at_zone_boundary_cm-1": {"q = (1, 0, 0) ≡ (0, 1, 0)": [-82, -78, 62, 84, 85, 86, 97, 103, 118, 123, 134, 147, 160, 160, 162, 168, 171, 213, 222, 228, 241, 245, 249, 259, 273, 277, 306, 325, 331, 353, 354, 369, 424, 426, 473, 492, 518, 519, 633, 710, 756, 770, 787, 803, 811, 852, 853, 877], "q = (0, 0, 1/2)": [-80, -80, 65, 65, 71, 71, 87, 87, 98, 98, 125, 125, 150, 150, 166, 166, 201, 201, 227, 227, 251, 251, 265, 265, 279, 279, 296, 296, 350, 350, 364, 364, 419, 419, 481, 481, 513, 513, 680, 680, 755, 755, 796, 796, 825, 825, 858, 858], "q = (1/2, 1/2, 1/2)": [-80, -78, 71, 71, 78, 82, 91, 106, 111, 120, 127, 131, 139, 157, 168, 178, 192, 210, 215, 228, 241, 244, 259, 274, 274, 278, 290, 305, 338, 354, 365, 368, 424, 428, 479, 482, 514, 517, 672, 681, 756, 760, 797, 799, 823, 823, 857, 875], "q = (1/2, 1/2, 0)": [-79, -78, 44, 45, 73, 85, 86, 103, 124, 125, 131, 132, 153, 162, 165, 166, 181, 190, 225, 232, 235, 243, 247, 272, 282, 294, 306, 313, 338, 353, 357, 378, 404, 442, 481, 482, 514, 523, 652, 711, 753, 767, 791, 809, 811, 832, 851, 874], "q = (1, 0, 1/2)": [-78, -78, 76, 76, 90, 90, 110, 110, 130, 130, 136, 136, 162, 162, 177, 177, 183, 183, 207, 207, 243, 243, 264, 264, 275, 275, 310, 310, 342, 342, 370, 370, 417, 417, 484, 484, 514, 514, 674, 674, 762, 762, 800, 800, 822, 822, 872, 872]}, "dispersion_cm-1": {"(ζ, 0, 0)": {"ζ = 0": [-86, -84, 0, 0, 0, 80, 80, 86, 101, 103, 116, 131, 161, 171, 173, 174, 176, 203, 222, 230, 239, 250, 254, 259, 263, 287, 299, 304, 343, 350, 363, 370, 424, 425, 474, 487, 514, 516, 634, 711, 753, 766, 773, 787, 811, 848, 854, 855], "ζ = 1/2*": [-78, -76, 48, 53, 74, 85, 86, 97, 104, 131, 136, 144, 149, 156, 166, 170, 190, 199, 224, 226, 228, 248, 252, 261, 290, 292, 303, 317, 343, 351, 356, 366, 423, 426, 480, 488, 515, 519, 652, 711, 757, 767, 784, 810, 811, 837, 851, 872], "ζ = 1": [-82, -78, 62, 84, 85, 86, 97, 103, 118, 123, 134, 147, 160, 160, 162, 168, 171, 213, 222, 228, 241, 245, 249, 259, 273, 277, 306, 325, 331, 353, 354, 369, 424, 426, 473, 492, 518, 519, 633, 710, 756, 770, 787, 803, 811, 852, 853, 877]}, "(0, ζ, 0)": {"ζ = 0": [-86, -84, 0, 0, 0, 80, 80, 86, 101, 103, 116, 131, 161, 171, 173, 174, 176, 203, 222, 230, 239, 250, 254, 259, 263, 287, 299, 304, 343, 350, 363, 370, 424, 425, 474, 487, 514, 516, 634, 711, 753, 766, 773, 787, 811, 848, 854, 855], "ζ = 1/6*": [-86, -81, 13, 21, 46, 71, 85, 90, 101, 107, 117, 132, 158, 160, 172, 179, 180, 204, 222, 229, 232, 254, 255, 258, 266, 284, 302, 304, 344, 349, 363, 371, 415, 434, 474, 486, 514, 517, 633, 711, 753, 767, 774, 788, 811, 847, 855, 856], "ζ = 1/2*": [-84, -77, 45, 54, 64, 85, 105, 110, 119, 125, 128, 134, 142, 150, 163, 168, 183, 184, 219, 232, 242, 248, 260, 261, 270, 277, 306, 311, 344, 349, 361, 376, 404, 443, 474, 485, 514, 521, 633, 711, 754, 769, 780, 796, 811, 848, 854, 867], "ζ = 1": [-82, -78, 62, 84, 85, 86, 97, 103, 118, 123, 134, 147, 160, 160, 162, 168, 171, 213, 222, 228, 241, 245, 249, 259, 273, 277, 306, 325, 331, 353, 354, 369, 424, 426, 473, 492, 518, 519, 633, 710, 756, 770, 787, 803, 811, 852, 853, 877]}, "(0, 0, ζ)": {"ζ = 0": [-86, -84, 0, 0, 0, 80, 80, 86, 101, 103, 116, 131, 161, 171, 173, 174, 176, 203, 222, 230, 239, 250, 254, 259, 263, 287, 299, 304, 343, 350, 363, 370, 424, 425, 474, 487, 514, 516, 634, 711, 753, 766, 773, 787, 811, 848, 854, 855], "ζ = 1/4*": [-84, -81, 33, 41, 67, 79, 80, 88, 96, 100, 121, 124, 154, 161, 165, 185, 190, 197, 216, 238, 245, 247, 259, 264, 268, 289, 295, 299, 345, 355, 358, 369, 422, 422, 476, 485, 514, 514, 648, 704, 753, 761, 788, 790, 810, 842, 855, 857], "ζ = 1/2": [-80, -80, 65, 65, 71, 71, 87, 87, 98, 98, 125, 125, 150, 150, 166, 166, 201, 201, 227, 227, 251, 251, 265, 265, 279, 279, 296, 296, 350, 350, 364, 364, 419, 419, 481, 481, 513, 513, 680, 680, 755, 755, 796, 796, 825, 825, 858, 858]}}, "density_of_states": {"bin_width_cm-1": 50, "percent_of_modes": [1, 10, 11, 10, 9, 10, 5, 6, 4, 4, 4, 0, 1, 2, 1, 7, 6, 4], "percent_imaginary": 4.2}, "mean_frequency_cm-1": null, "zero_point_energy_meV_per_atom": null, "vibrational_entropy_J_per_K_mol_atoms": null, "isochoric_heat_capacity_J_per_K_mol_atoms": null}, "ground_state": {"method": "r²SCAN", "program": "our DFT code", "energy_above_hull_meV_per_atom": 92, "magnetic_order": "none"}, "notes_on_the_results": {"notes": ["The imaginary modes weren't calculated again with more k-points, although too few can make one where the bands are steep.", "There are imaginary modes at 6 of the 6 wavevectors that were calculated. The lowest calculated mode is 86i cm⁻¹ at Γ. It has 96% of its kinetic energy on Cu. Cu moves furthest. So the crystal, as calculated, would distort at 0 K, unless zero-point motion prevents it. Heat can make such a structure stable, which harmonic phonons can't show.", "The sums over the modes don't count as values, since they need every mode to be real. With every imaginary mode, which is 4.2% of all, taken as a real one of the same size, the sums over the zone give a mean frequency of 352 cm⁻¹, a zero-point energy of 65.4 meV per atom, and at 298 K an entropy of 22.6 and a heat capacity of 19.1 J/(K·mol of atoms). The lowest gap in the spectrum runs from 378 to 404 cm⁻¹.", "It's calculated as a metal, without LO–TO splitting, so if the real crystal has a gap, the top of each band of modes may be too low.", "The remaining notes are on the crystal's structure and ground state.", "Spin–orbit coupling takes the ground state's density of states at the Fermi level from 0.11 to 0.03 per eV per atom."]}, "run_times": {"this_property": ["Our DFT code, r²SCAN single point, 123 runs: from 12 s (16 atoms, 240 k-points) to 1.8 min (32 atoms, 120 k-points) on 16 vCPUs, summing to 94 min.", "phonopy, phonon spectrum and thermal properties from given force constants (16 atoms): 2 s on 4 vCPUs (AMD EPYC).", "phonopy, phonon density of states from given force constants (16 atoms): 2 s on 4 vCPUs (AMD EPYC).", "phonopy, phonon dispersion from given force constants (16 atoms): 1 s on 4 vCPUs (AMD EPYC).", "Together these used 25 vCPU-hours."]}}